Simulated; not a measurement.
{"what": "Modifying a surface, as before an etch: added H, on Si(111), with one H on each top Si atom", "coverage": "2 H atoms in the cell, which is 1.7 per nm², or 2/9 for each (1×1) cell of the unreconstructed face", "series": "The coverage changes, through 2, 4, 6, 8 and 12 in the cell.", "method": "Plane-wave PAW DFT in our DFT code, with a smooth cutoff centred on 570 eV, a Γ-centred 3×3 mesh, a dipole correction, and Gaussian smearing of 0.02 eV, extrapolated to zero. Slabs and gases were relaxed in r²SCAN+rVV10. RPBE, rev-vdW-DF2 and HSE06 are single points on the r²SCAN+rVV10 structures and lattice, and of those only rev-vdW-DF2 has dispersion. The cell keeps the untreated lattice, so a modified layer can be strained. Energies have no zero-point, thermal or spin–orbit terms, and none is a barrier. Each slab's energy had a search for lower electronic states, spin-polarised ones included (a lighter one in HSE06). Each gas is the lowest of a few shapes, in each functional's own lowest spin, which needn't be the measured ground state.", "starting_surface": "H₁₈Si₅₄, over 115.2 Å². The slab was cut from the bulk crystal, with 3 bilayers and an H-capped back. The lowest bilayer and its H are held.", "search": "Basin hopping with short anneals, on the learned potentials PET-MAD-XS and PET-MAD-S (1.6), which have no spin, tried 3,634 structures, with the added atoms on the surface, in its bonds and beneath it. The lowest structures on like materials and at a neighbouring coverage (after a further search) were also tried here, first on a learned potential. The surface's own atoms could move, but none was added or lost. A structure didn't count if a molecule had come off (but for a hydride that hydrogen bonds hold), if two like added atoms had bonded, if one lay among the held atoms, or if it stood over 6 Å above the starting top. DFT calculated 3 of them and relaxed 2, with PET-MAD-S choosing the optimiser's steps. The lowest in this cell needn't be the real surface's form, nor one that it can reach.", "known_errors": "This kind's check against measurements passed for structures, and missed for energies and levels. In r²SCAN+rVV10, 25 bond lengths of adatoms on metals, Si and Ge were off by a mean 1.3% (0.03 Å), and the commonest site was right in all 30 layers, though for I on Ni(100) the lowest structure was a rebuilt one, and not the measured overlayer. It overbound H, O, Cl and I on metals by a mean 12% of the bond to the free atom (0.41 eV in 14 cases, against a mark of 8%), and by 28% in the four with a halogen. On those 14, rev-vdW-DF2 erred by 12% and RPBE by 5%. They take the lowest calculated coverage, which can be below the measured one. In r²SCAN+rVV10, eight changes of a work function, ionisation energy or electron affinity were off by a mean 38% (0.51 eV, against a mark of 25%), and 11 of 12 measured signs were right. The largest error was 87% (2.6 eV), for O on diamond, where the search found a rebuilt layer that the real surface needn't have. No binding energy was checked on a semiconductor. Against nine measured enthalpies of reactions among main-group gases, the bare electronic energies were off by a mean 2% (0.16 eV) in r²SCAN+rVV10, 8% in RPBE, 5% in rev-vdW-DF2 and 2% in HSE06. Against four of tungsten's fluorides, which also lack spin–orbit coupling, r²SCAN+rVV10 overbound by a mean 7% (0.9 eV). Removal energies haven't been checked against measurements, and aren't etch rates. They can jump by several eV between coverages, with how well the hole heals. Of about 1,600 whose remaining atoms another calculation also reached, a fifth were over 10% lower with the rest in its lowest known form. RPBE's removal energies can be far below the others'. In one test each on Si, TiN and HfO₂, relaxing the slabs in RPBE at its own volume raised them by 1, 5 and 19% (up to 0.65 eV), which closed under a fifth of that difference. A second search, twice as hard and from another seed, ended over 0.05 eV a cell above or below the first in 3 of 78 plain overlayers, and in 33 of 76 rebuilt layers. Those 33 differed by a median 3% of the mean reaction energy (0.04 eV), and four by over 10%. On the same structures and one k-point, VASP differed from our DFT code by a mean 0.7% in both 173 reaction energies (0.01 eV) and 100 removal energies (0.03 eV). Lower structures can still have been missed. A rebuilt layer's shift of levels depends on the structure that its search ended in, which all the methods share. In 76 such layers a second search moved it by a mean 22% (0.24 eV) in r²SCAN+rVV10, and by up to 2 eV, with a change of sign. It moved 78 plain overlayers' shifts by a mean 4%, and seven of those by 0.05 to 0.5 eV.", "lowest_structure_in_r²SCAN+rVV10": "Back bonds broken in the cell: 1. Added atoms that lie beneath a neighbour: 0. Atoms other than H, N, O, S and halogens that lie over 1.2 Å from the starting places that they best match: 1 Si (up to 1.5 Å).", "reaction_energies_eV (negative is downhill)": [{"reaction": "1/2 H₂(g) → H(surface)", "mean_from_the_starting_surface": {"r²SCAN+rVV10": 0.29, "RPBE": 0.34, "rev-vdW-DF2": 0.29, "HSE06": 0.3}, "methods_on_its_sign": "they agree"}, {"reaction": "H(g) → H(surface)", "mean_from_the_starting_surface": {"r²SCAN+rVV10": -2.05, "RPBE": -1.95, "rev-vdW-DF2": -2.14, "HSE06": -1.96}, "methods_on_its_sign": "they agree"}], "taking_off_an_atom": {"about": "The energy to take one atom of the surface into the gas, alone or with ligands from within 5 Å. PET-MAD-S ranked up to 12 unlike atoms that have enough within that reach, mostly with only their own and the nearest others, and DFT relaxed what the easiest of those left behind. That had no further search, so each value is an upper bound on its reaction's energy in this cell. A lone atom was taken from a modified site. Bonds and moves are net changes, since a like atom can drop into the hole. Only these products were tried.", "from_this_surface": [{"leaves_as": "SiH(g)", "its_unpaired_electrons_in_r²SCAN+rVV10": 1, "energy_eV": {"r²SCAN+rVV10": 6.92, "RPBE": 6.06, "rev-vdW-DF2": 6.39, "HSE06": 6.83}, "methods_on_the_sign": "they agree", "bonds_cut": {"Si–Si": 3}, "net_bonds_gained_by_the_rest": {"Si–H": 1}, "its_ligands": "It had 1 of its 1 ligand already.", "atoms_tried": 7, "largest_move_of_the_rest_Å": 2.03, "doubts": ["Some of these results are doubtful; see the notes after them."], "with_the_rest_in_its_lowest_known_form": {"about": "Another calculation reached a lower structure of the remaining atoms, by taking SiF off the surface with added HF (1 in the cell). Getting there from this one may take several hops, which weren't calculated.", "energy_eV": {"r²SCAN+rVV10": 4.96, "RPBE": 4.38, "rev-vdW-DF2": 4.75, "HSE06": 4.74}}, "notes_on_the_results": {"doubts": ["It has little or no gap in r²SCAN+rVV10, and the mesh was chosen for a slab with one.", "In HSE06 the program warned of: unconfirmed state."]}}, {"leaves_as": "SiH₂(g)", "its_unpaired_electrons_in_r²SCAN+rVV10": 0, "energy_eV": {"r²SCAN+rVV10": 4.69, "RPBE": 3.81, "rev-vdW-DF2": 4.2, "HSE06": 4.5}, "methods_on_the_sign": "they agree", "bonds_cut": {"Si–Si": 3, "Si–H": 1}, "net_bonds_gained_by_the_rest": {"Si–Si": 1}, "its_ligands": "It had 1 of its 2 ligands, and took 1 from other atoms.", "atoms_tried": 7, "largest_move_of_the_rest_Å": 2.58}, {"leaves_as": "SiH₄(g)", "its_unpaired_electrons_in_r²SCAN+rVV10": 0, "energy_eV": {"r²SCAN+rVV10": 3.7, "RPBE": 2.88, "rev-vdW-DF2": 3.37, "HSE06": 3.78}, "methods_on_the_sign": "they agree", "bonds_cut": {"Si–Si": 3, "Si–H": 3}, "net_bonds_gained_by_the_rest": {"Si–Si": 1}, "its_ligands": "It had 1 of its 4 ligands, and took 3 from other atoms.", "atoms_tried": 7, "largest_move_of_the_rest_Å": 1.46, "doubts": ["Some of these results are doubtful; see the notes after them."], "notes_on_the_results": {"doubts": ["It has little or no gap in r²SCAN+rVV10, and the mesh was chosen for a slab with one."]}}], "from_the_starting_surface": [{"leaves_as": "SiH(g)", "its_unpaired_electrons_in_r²SCAN+rVV10": 1, "energy_eV": {"r²SCAN+rVV10": 6.97, "RPBE": 5.94, "rev-vdW-DF2": 6.39, "HSE06": 6.96}, "methods_on_the_sign": "they agree", "bonds_cut": {"Si–Si": 3}, "its_ligands": "It had 1 of its 1 ligand already.", "atoms_tried": 2, "largest_move_of_the_rest_Å": 0.11, "doubts": ["Some of these results are doubtful; see the notes after them."], "notes_on_the_results": {"doubts": ["It has little or no gap in r²SCAN+rVV10, and the mesh was chosen for a slab with one."]}}]}, "the_modified_layer": {"about": "All in r²SCAN+rVV10, as means over each group. For the surface's own atoms, two numbers are the values before and after the modification. Bonds are judged by distance. A back bond joins two of the starting surface's atoms, other than H and terminal groups, and counts as broken once it's 25% longer or another atom has gone into it. ICOHP (more negative for a stronger covalent bond, and not a bond energy) and the bond order ICOBI come from our DFT code's own, still provisional projection, and compare only between bonds of the same elements. Bader's charges are left out where their basins are in doubt. Löwdin's depend on the projection, and show only trends.", "added_atoms": [{"atoms": "2 H, bonded to 1 Si", "height_over_those_Å": 1.5, "Bader_charge_e": -0.67, "Löwdin_charge_e": -0.07, "H–Si": {"length_Å": 1.498, "ICOHP_eV": -6.06, "ICOBI": 0.9}}], "lowest_and_highest_added_atom_over_the_starting_top_Å": [-3.21, 0.69], "mean_distance_to_the_nearest_like_added_atom_Å": {"H": 3.9}, "the_surface's_atoms": [{"atoms": "2 Si, bonded to 1 H of the added atoms", "rise_Å": 0.68, "Bader_charge_e": [-0.01, 0.64], "change_of_Löwdin_charge_e": 0.1, "back_bonds_an_atom": {"before": 4.0, "kept": 3.0, "broken": 1.0}, "kept_back_bonds": {"to": "Si", "length_Å": [2.35, 2.362], "ICOHP_eV": [-5.54, -5.55], "ICOBI": [0.931, 0.938]}}], "broken_back_bonds_in_the_cell": 1}, "levels_eV": {"about": "The edges are the highest filled and lowest empty levels on the mesh, from the vacuum over the top face. The whole slab's are often states of its untreated back. They are a thin slab's, which may be surface states, and aren't the bulk's ionisation energy or electron affinity.", "edges": {"r²SCAN+rVV10": {"before": {"whole_slab": [-4.92, -3.63]}, "after": {"whole_slab": [-5.08, -3.72]}}, "HSE06": {"before": {"whole_slab": [-5.15, -3.44]}, "after": {"whole_slab": [-5.31, -3.53]}}}, "rise_of_the_vacuum_level_over_the_held_atoms'_potential": {"r²SCAN+rVV10": 0.13, "RPBE": 0.13, "rev-vdW-DF2": 0.13, "HSE06": 0.14}}, "other_structures": {"others_that_r²SCAN+rVV10_relaxed_to_within_0.01_to_0.2_eV_a_cell": 0}, "structure": {"about": "Relaxed in r²SCAN+rVV10, in Cartesian Å, and without its 27 deepest atoms.", "cell": [[11.531, 0.0, 0.0], [-5.766, 9.986, 0.0], [0.0, 0.0, 30.0]], "added": ["H -1.92 5.55 12.72", "H -1.92 5.55 8.82"], "others": ["H 0.62 4.08 12.13", "H 7.07 4.08 12.13", "H -1.92 8.48 12.13", "H 1.92 7.77 12.03", "H 9.61 1.11 12.03", "H 5.76 7.77 12.03", "H 1.90 1.10 12.01", "H 3.84 4.46 12.01", "H 5.78 1.10 12.01", "Si -1.92 5.55 11.22", "Si 0.10 4.38 10.76", "Si 7.58 4.38 10.76", "Si -1.92 7.89 10.76", "Si 1.92 7.77 10.53", "Si 9.61 1.11 10.53", "Si 5.76 7.77 10.53", "Si 1.91 1.11 10.52", "Si 3.84 4.45 10.52", "Si 5.77 1.11 10.52", "Si 7.70 2.24 9.77", "Si -0.01 2.24 9.77", "Si 1.90 5.55 9.77", "Si 3.84 2.22 9.77", "Si -3.83 8.86 9.77", "Si -0.01 8.86 9.77", "Si 5.79 5.55 9.77", "Si 3.84 8.88 9.77", "Si 7.69 2.23 7.42", "Si 0.00 2.23 7.42", "Si 1.91 5.55 7.42", "Si -0.01 8.87 7.42", "Si -3.84 8.87 7.42", "Si 5.77 5.55 7.42", "Si 3.84 2.22 7.42", "Si 3.84 8.88 7.42", "Si -1.92 5.55 7.32", "Si 7.68 0.00 6.64", "Si 3.84 6.66 6.64", "Si 0.00 0.00 6.64", "Si 5.76 3.33 6.63", "Si 3.84 0.00 6.63", "Si 1.92 3.33 6.63", "Si 9.61 3.31 6.62", "Si 0.01 6.67 6.62", "Si 7.67 6.67 6.62"]}, "run_times": ["r²SCAN+rVV10 relaxation of the starting surface in our DFT code, with other functionals' single points (72 atoms): 305 s on 16 vCPUs (AMD EPYC).", "r²SCAN+rVV10 relaxations of a gas in our DFT code, with other functionals' single points, 5 runs (1 to 5 atoms): 29 to 682 s each on 8 vCPUs (AMD EPYC).", "relaxations with the treatment undone, on the learned potential PET-MAD-S (1.6): 26 s on 16 vCPUs (AMD EPYC 9755).", "r²SCAN+rVV10 relaxations of the surfaces that products leave behind, in our DFT code, with other functionals' single points, 3 runs (69 to 72 atoms): 1,516 to 6,672 s each on 16 vCPUs (AMD EPYC, AMD EPYC 9755).", "HSE06 single points in our DFT code, from r²SCAN+rVV10's states, 2 runs (70 to 72 atoms): 48 to 91 s each on one H200.", "a look for atoms to remove, on the learned potential PET-MAD-S (1.6): 21 s on 16 vCPUs (Intel Xeon).", "basin hopping on the learned potentials PET-MAD-XS and PET-MAD-S (1.6), 3 runs (74 atoms): 616 to 985 s each on 16 vCPUs (AMD EPYC, Intel Xeon).", "r²SCAN+rVV10 relaxations of a coverage's candidates in our DFT code, with other functionals' single points (74 atoms): 617 s on 16 vCPUs (Intel Xeon).", "relaxations with a learned potential, and not DFT, 2 runs (74 atoms): 1 s each on one shared H100.", "HSE06 single points in our DFT code, from r²SCAN+rVV10's states (72 atoms): 35 s on one H100."]}